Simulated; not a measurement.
{"formula": "HgSb4S8", "space_group": "C2/c", "property": "Mössbauer parameters", "of": {"nucleus": "121Sb"}, "method": {"name": "r²SCAN+rVV10", "program": "dft", "known_error": "In our tests its isomer shifts missed 16 measured ones by 0.5 mm/s on average, and its quadrupole couplings missed 83 measured ones of various elements, three of them Sb's, by 10% in the median."}, "notes": ["The parameters are for atoms at rest. Velocities are for the γ ray of 37.13 keV. The coupling is eQVzz, for the ground level's tabulated quadrupole moment Q of −543 mb (Stone, IAEA, INDC(NDS)-0833, 2021). A site's number counts its element's sites in the structure's order.", "The isomer shift is against InSb, from the density at the nucleus by a straight line that is fitted to the measured shifts of 16 sites. In our tests that line put InSb itself at +0.47 mm/s, and not at zero. How well it ranks similar crystals hasn't been tested.", "Spin–orbit coupling is left out, which can move the gradients at and beside Hg and Sb. In our tests it moved some heavy elements' by next to nothing, and Bi's in Bi₂Se₃ by over half.", "The remaining notes are on the crystal's structure and ground state.", "The gap in r²SCAN+rVV10 is typically 20 to 30% too narrow, by our tests."], "values": {"sites": {"Sb1": {"isomer_shift_mm_per_s": -6.54, "quadrupole_coupling_mm_per_s": 8.99, "Vzz_1e21_V_per_m2": -20.5, "asymmetry": 0.07, "Vzz_axis": "towards a neighbouring S"}, "Sb2": {"isomer_shift_mm_per_s": -6.54, "quadrupole_coupling_mm_per_s": 9.0, "Vzz_1e21_V_per_m2": -20.5, "asymmetry": 0.09, "Vzz_axis": "towards a neighbouring S"}, "Sb3": {"isomer_shift_mm_per_s": -6.32, "quadrupole_coupling_mm_per_s": 8.58, "Vzz_1e21_V_per_m2": -19.6, "asymmetry": 0.08, "Vzz_axis": "at 17° to its shortest bond (to S)"}, "Sb4": {"isomer_shift_mm_per_s": -6.35, "quadrupole_coupling_mm_per_s": 8.49, "Vzz_1e21_V_per_m2": -19.4, "asymmetry": 0.09, "Vzz_axis": "at 16° to its shortest bond (to S)"}}, "mean_isomer_shift_mm_per_s": -6.44}, "structure": {"cell": {"a": 21.714, "b": 3.926, "c": 30.305, "beta": 104.1}, "sites": [["Hg", "4a", 0, 0, 0], ["Hg", "4e", 0, 0.5022, 0.25], ["Sb", "8f", 0.0745, 0.0202, 0.8693], ["Sb", "8f", 0.0746, 0.4828, 0.1193], ["Sb", "8f", 0.2142, 0.4727, 0.0423], ["Sb", "8f", 0.2142, 0.0449, 0.7921], ["S", "8f", 0.0387, 0.0023, 0.672], ["S", "8f", 0.0387, 0.4982, 0.4221], ["S", "8f", 0.0924, -0.0022, 0.5596], ["S", "8f", 0.0923, 0.4999, 0.3096], ["S", "8f", 0.1822, 0.4846, 0.2286], ["S", "8f", 0.1823, 0.0059, 0.9787], ["S", "8f", 0.2225, 0.0103, 0.6486], ["S", "8f", 0.2224, 0.4933, 0.8986]], "relaxed_in": "r²SCAN+rVV10", "starting_structure": "a measured one from the Crystallography Open Database"}, "ground_state": {"method": "r²SCAN+rVV10", "program": "dft", "energy_above_hull_meV_per_atom": 0, "magnetic_order": "none"}, "notes_on_the_results": {"notes": ["By Löwdin's projections, Sb1's valence shell holds 1.88 s and 2.35 p electrons, of which the p orbital along the axis of Vzz holds 0.87 electrons, and the two across it 0.74 each on average; Sb2's valence shell holds 1.88 s and 2.35 p electrons, of which the p orbital along the axis of Vzz holds 0.87 electrons, and the two across it 0.74 each on average; Sb3's valence shell holds 1.88 s and 2.36 p electrons, of which the p orbital along the axis of Vzz holds 0.88 electrons, and the two across it 0.74 each on average. These counts move charge from anions to cations, so they compare only between sites with like neighbours, and to about 0.03 electron. In our tests an imbalance of under 0.2 electron followed the gradient poorly. In a few test crystals an s electron was worth about −19 mm/s of shift, and a p electron +1."]}, "run_times": {"this_property": ["r²SCAN+rVV10 single point with electric field gradients (52 atoms, 40 k-points): 67 s on 16 vCPUs (AMD EPYC).", "r²SCAN+rVV10 single point (52 atoms, 40 k-points): 76 s on 16 vCPUs (AMD EPYC).", "Together these used 38 vCPU-minutes."]}}